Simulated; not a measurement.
{"material": "amorphous La₀.₈Ta₀.₂O₁.₇ on Si", "family": "amorphous insulators on silicon, germanium and other cubic channels", "design": {"channel": "Si", "host": "La", "guest": "Ta", "share": 0.2, "nitrogen": 0}, "what": "one periodic stack of amorphous La₀.₈Ta₀.₂O₁.₇ and Si(001), with two interfaces", "formula": "La32Ta8O84Si88", "method": "A stack is periodic, with two abrupt interfaces on Si(001), and has no native oxide, interlayer, hydrogen or fixed charge. The insulator has just enough extra anions to take the electrons of the faces' cut bonds. The insulator was melted and quenched between the faces by the learned potential PET-MAD, with every mass set to 25 u, under restraints that keep the channel whole, its back bonds free of anions, the anions apart and the film unpolarised. Then r²SCAN relaxed it for up to about eight steps at one k-point, with the channel's inner planes held, and lined up the two sides by the potentials at their atoms. The insulator's edges are medians over 6 cells of the glass alone, which PET-MAD quenched and r²SCAN relaxed. They are from PBE0 with 1/ε∞ of exact exchange, in one snapshot of PET-MAD's zero-point and 300 K vibrations. The channel's edges are HSE06's at r²SCAN's lattice, with the valence edge raised as spin–orbit coupling raises r²SCAN's. The code is our DFT code, but for the channel's lattice and spin–orbit shift and the glass's ε∞, which are VASP's.", "check_against_measurements": {"summary": "This method failed its check, against internal photoemission from one group on 12 channels and photoemission from seven groups on silicon. Between channels, a change in the insulator's conduction edge over the channel's valence edge was 0.68 eV off (root mean square), where 0.5 was allowed and predicting no change gives 0.70. A change of insulator was 0.69 eV off for electrons, against 0.64, and 0.87 for holes, against 0.92. Without silica, both were about twice as far off as predicting no change. Against internal photoemission, the conduction edges of insulators other than silica lay 0.5 eV too low on silicon, on average, and 0.5 eV too high on germanium. Barriers for holes were 0.7 eV too high on average, and Al₂O₃'s and HfO₂'s on silicon 0.9 to 2.3 eV too high. Nine of the alloy channels weren't compared, SiGe among them. The channel's gap, which the barrier for electrons subtracts, is unchecked, as are the density, the permittivity and the bonds.", "properties": {}}, "caveats": ["The potential feels no long-range field, and it sets where the ions near the interface end up, and so the interface's dipole. Melting eight pairs again in r²SCAN moved their mean barriers by up to 0.7 eV, and the standard errors leave that out.", "A stack has a gap if r²SCAN gives it over 0.3 eV at its one k-point. The others are averaged in, and the mean is unsound if they are the majority.", "By our own rule, a cell is partly crystallised if its cations' strongest Bragg peak is over half a perfect crystal's. Glassy ones have 0.15 to 0.4 of it, and some lie between.", "The hybrid's gaps of these glasses can miss those of real films by about 2 eV either way. Silica's is 9.9 eV against a measured 8.9 (Afanas'ev and Stesmans, 2000)."], "against_photoemission": "This very pair wasn't compared. In the check's AlLaO₃ on Si, the insulator's conduction edge over the channel's valence edge is within 0.1 eV of one group's measured value, and the barrier for holes is 0.36 eV above what follows from that group's gap of the insulator. In the check's LaLuO₃ on Si, the insulator's conduction edge over the channel's valence edge is 0.12 eV below one group's measured value, and the barrier for holes is 0.21 eV above what follows from that group's gap of the insulator. In the check's LaScO₃ on Si, the insulator's conduction edge over the channel's valence edge is 0.18 eV below one group's measured value, and the barrier for holes is within 0.1 eV of what follows from that group's gap of the insulator. This design may miss by another amount.", "this_stack": {"electron_barrier_ev": 1.686, "hole_barrier_ev": 2.686, "r2scan_gap_at_one_k_point_ev": 1.115}, "mean_of_all_stacks": {"electron_barrier_ev": 2.065, "hole_barrier_ev": 2.306, "percent_with_a_gap": 90.0}, "partly_crystallised": false, "strongest_bragg_peak_of_the_cations": 0.265, "mean_atom_of_the_channel_faces": {"bonds_to_insulator_anions": 2.0, "bonds_to_insulator_cations": 0.0, "bonds_along_the_face": 0.0, "share_with_under_four_bonds": 0.0}, "largest_force_left_ev_angstrom": 0.162, "quench_ps": 14.4, "structure_from_learned_potential": {"lattice_angstrom": [[10.88, 0.0, 0.0], [0.0, 10.88, 0.0], [0.0, 0.0, 32.334]], "sites_fractional": [["Si", 0.9838, 0.9801, 0.4212], ["Si", 0.27, 0.2665, 0.4258], ["Si", 0.0155, 0.5245, 0.4244], ["Si", 0.2308, 0.7227, 0.4212], ["Si", 0.5236, 0.0183, 0.4218], ["Si", 0.7294, 0.2272, 0.4228], ["Si", 0.4718, 0.4766, 0.4194], ["Si", 0.7676, 0.7715, 0.4215], ["Si", 0.1241, 0.3747, 0.3835], ["Si", 0.3762, 0.1264, 0.3812], ["Si", 0.1276, 0.8725, 0.3801], ["Si", 0.3693, 0.6195, 0.3777], ["Si", 0.6219, 0.3699, 0.3802], ["Si", 0.8757, 0.125, 0.3802], ["Si", 0.6253, 0.8755, 0.379], ["Si", 0.8742, 0.6255, 0.3805], ["Si", 0.0012, 0.2516, 0.3386], ["Si", 0.2514, 0.0008, 0.3381], ["Si", 0.9993, 0.7497, 0.3371], ["Si", 0.2445, 0.4951, 0.3366], ["Si", 0.4984, 0.2485, 0.3367], ["Si", 0.7508, 0.0005, 0.3367], ["Si", 0.4987, 0.7487, 0.3375], ["Si", 0.7485, 0.4987, 0.3384], ["Si", 0.125, 0.125, 0.2944], ["Si", 0.375, 0.375, 0.2944], ["Si", 0.125, 0.625, 0.2944], ["Si", 0.375, 0.875, 0.2944], ["Si", 0.625, 0.125, 0.2944], ["Si", 0.875, 0.375, 0.2944], ["Si", 0.625, 0.625, 0.2944], ["Si", 0.875, 0.875, 0.2944], ["Si", 0.0, 0.0, 0.2524], ["Si", 0.25, 0.25, 0.2524], ["Si", 0.0, 0.5, 0.2524], ["Si", 0.25, 0.75, 0.2524], ["Si", 0.5, 0.0, 0.2524], ["Si", 0.75, 0.25, 0.2524], ["Si", 0.5, 0.5, 0.2524], ["Si", 0.75, 0.75, 0.2524], ["Si", 0.125, 0.375, 0.2103], ["Si", 0.375, 0.125, 0.2103], ["Si", 0.125, 0.875, 0.2103], ["Si", 0.375, 0.625, 0.2103], ["Si", 0.625, 0.375, 0.2103], ["Si", 0.875, 0.125, 0.2103], ["Si", 0.625, 0.875, 0.2103], ["Si", 0.875, 0.625, 0.2103], ["Si", 0.0, 0.25, 0.1682], ["Si", 0.25, 0.0, 0.1682], ["Si", 0.0, 0.75, 0.1682], ["Si", 0.25, 0.5, 0.1682], ["Si", 0.5, 0.25, 0.1682], ["Si", 0.75, 0.0, 0.1682], ["Si", 0.5, 0.75, 0.1682], ["Si", 0.75, 0.5, 0.1682], ["Si", 0.125, 0.125, 0.1262], ["Si", 0.375, 0.375, 0.1262], ["Si", 0.125, 0.625, 0.1262], ["Si", 0.375, 0.875, 0.1262], ["Si", 0.625, 0.125, 0.1262], ["Si", 0.875, 0.375, 0.1262], ["Si", 0.625, 0.625, 0.1262], ["Si", 0.875, 0.875, 0.1262], ["Si", 0.0009, 0.9998, 0.0833], ["Si", 0.2495, 0.2514, 0.0825], ["Si", 0.0018, 0.499, 0.0839], ["Si", 0.2512, 0.7493, 0.0849], ["Si", 0.5008, 0.0001, 0.0846], ["Si", 0.7526, 0.2497, 0.0855], ["Si", 0.5003, 0.5011, 0.0834], ["Si", 0.7517, 0.7488, 0.0827], ["Si", 0.1268, 0.3795, 0.0391], ["Si", 0.3798, 0.1263, 0.0415], ["Si", 0.1242, 0.8686, 0.0424], ["Si", 0.3807, 0.6332, 0.0416], ["Si", 0.6349, 0.3792, 0.0439], ["Si", 0.8782, 0.1306, 0.0422], ["Si", 0.6267, 0.8786, 0.042], ["Si", 0.8796, 0.6226, 0.041], ["Si", 0.9753, 0.2749, 0.9978], ["Si", 0.2683, 0.9756, 0.0032], ["Si", 0.0195, 0.7265, 0.9979], ["Si", 0.2392, 0.5308, 0.0], ["Si", 0.5351, 0.2361, 0.0032], ["Si", 0.7368, 0.021, 0.0019], ["Si", 0.4858, 0.7773, 0.9984], ["Si", 0.7703, 0.4847, 0.9987], ["O", 0.6306, 0.1178, 0.4378], ["O", 0.1334, 0.4245, 0.5563], ["O", 0.7569, 0.4245, 0.6422], ["La", 0.9815, 0.2898, 0.5038], ["O", 0.6432, 0.9314, 0.8838], ["O", 0.1965, 0.6009, 0.7349], ["Ta", 0.5902, 0.9438, 0.5863], ["La", 0.1724, 0.5961, 0.8971], ["O", 0.205, 0.0283, 0.9617], ["La", 0.8215, 0.9588, 0.508], ["Ta", 0.0805, 0.1154, 0.6441], ["O", 0.7938, 0.9654, 0.9603], ["La", 0.7447, 0.7656, 0.9192], ["La", 0.6115, 0.3888, 0.5079], ["O", 0.1382, 0.3399, 0.8185], ["O", 0.6698, 0.624, 0.8691], ["O", 0.3758, 0.4771, 0.7806], ["La", 0.987, 0.297, 0.8798], ["Ta", 0.2516, 0.5259, 0.5803], ["La", 0.5058, 0.977, 0.786], ["O", 0.3789, 0.368, 0.4381], ["O", 0.3979, 0.6519, 0.8803], ["O", 0.8358, 0.6245, 0.5968], ["La", 0.6224, 0.3135, 0.8023], ["O", 0.1702, 0.8239, 0.8926], ["La", 0.4946, 0.6385, 0.8116], ["O", 0.1378, 0.1327, 0.6983], ["O", 0.6342, 0.1844, 0.6534], ["O", 0.7226, 0.737, 0.468], ["O", 0.3967, 0.1104, 0.9041], ["O", 0.5389, 0.5739, 0.6816], ["La", 0.1047, 0.917, 0.8284], ["O", 0.1975, 0.6058, 0.8253], ["La", 0.2389, 0.8312, 0.7276], ["O", 0.0561, 0.7969, 0.7701], ["O", 0.8589, 0.6567, 0.7545], ["O", 0.5555, 0.3436, 0.8698], ["O", 0.3595, 0.0126, 0.7252], ["O", 0.5684, 0.1123, 0.5687], ["O", 0.7473, 0.9831, 0.6062], ["O", 0.8297, 0.1183, 0.8844], ["O", 0.6473, 0.5782, 0.533], ["O", 0.3032, 0.4852, 0.9575], ["O", 0.1218, 0.6275, 0.4354], ["O", 0.7084, 0.8775, 0.8008], ["Ta", 0.1977, 0.4784, 0.7875], ["La", 0.8485, 0.8759, 0.7429], ["La", 0.3744, 0.8785, 0.9003], ["O", 0.8695, 0.3764, 0.9842], ["O", 0.632, 0.1263, 0.9869], ["O", 0.0282, 0.2181, 0.9549], ["Ta", 0.7813, 0.992, 0.8424], ["O", 0.3768, 0.6032, 0.5511], ["La", 0.534, 0.8128, 0.682], ["O", 0.6432, 0.1109, 0.8278], ["O", 0.4455, 0.7803, 0.7582], ["O", 0.9044, 0.0367, 0.8002], ["O", 0.644, 0.0104, 0.7249], ["O", 0.4525, 0.9722, 0.6252], ["O", 0.4649, 0.957, 0.4626], ["O", 0.3283, 0.4358, 0.6231], ["La", 0.0033, 0.9873, 0.9279], ["La", 0.8527, 0.6242, 0.5218], ["O", 0.154, 0.6451, 0.6041], ["O", 0.3863, 0.2605, 0.6913], ["La", 0.8735, 0.8121, 0.6254], ["O", 0.9804, 0.5134, 0.8803], ["O", 0.5688, 0.3568, 0.5762], ["O", 0.6548, 0.5173, 0.7826], ["O", 0.5949, 0.7769, 0.6127], ["La", 0.6083, 0.155, 0.9048], ["O", 0.3188, 0.9056, 0.5427], ["Ta", 0.7217, 0.1433, 0.7], ["O", 0.7754, 0.2862, 0.4663], ["Ta", 0.0155, 0.6293, 0.7284], ["O", 0.1303, 0.628, 0.9834], ["O", 0.9056, 0.8171, 0.5464], ["O", 0.2227, 0.131, 0.6141], ["Ta", 0.2969, 0.1756, 0.7351], ["O", 0.6189, 0.8779, 0.5336], ["O", 0.7426, 0.2796, 0.7346], ["La", 0.3513, 0.4816, 0.6962], ["O", 0.7449, 0.765, 0.688], ["O", 0.4938, 0.2976, 0.9595], ["O", 0.2177, 0.2055, 0.4677], ["O", 0.969, 0.2361, 0.6267], ["O", 0.5252, 0.5376, 0.4615], ["La", 0.8478, 0.5576, 0.8244], ["O", 0.3747, 0.8779, 0.9858], ["La", 0.2579, 0.8629, 0.6063], ["La", 0.9985, 0.2495, 0.7672], ["O", 0.7081, 0.5466, 0.9589], ["O", 0.2086, 0.336, 0.8952], ["O", 0.0192, 0.764, 0.6916], ["O", 0.0539, 0.9511, 0.6303], ["O", 0.1753, 0.1162, 0.7793], ["O", 0.4177, 0.1955, 0.7791], ["O", 0.3256, 0.7645, 0.6688], ["O", 0.8494, 0.3954, 0.5494], ["La", 0.6172, 0.5528, 0.6051], ["O", 0.8766, 0.0769, 0.6935], ["O", 0.8779, 0.1381, 0.5379], ["O", 0.2049, 0.3405, 0.7398], ["O", 0.8937, 0.8756, 0.8701], ["O", 0.9601, 0.7769, 0.9557], ["O", 0.1025, 0.0962, 0.8717], ["La", 0.5254, 0.514, 0.9168], ["O", 0.0264, 0.0207, 0.4676], ["O", 0.8521, 0.3401, 0.8198], ["O", 0.9564, 0.5149, 0.69], ["O", 0.8726, 0.8795, 0.4333], ["O", 0.2929, 0.7732, 0.4632], ["O", 0.3348, 0.9516, 0.8329], ["La", 0.4328, 0.2084, 0.6181], ["La", 0.7301, 0.5241, 0.709], ["La", 0.2863, 0.1851, 0.8435], ["O", 0.9584, 0.4867, 0.4689], ["La", 0.4959, 0.7332, 0.4981], ["O", 0.0185, 0.4894, 0.7723], ["La", 0.7579, 0.2222, 0.5906], ["La", 0.9538, 0.4616, 0.617], ["O", 0.5358, 0.74, 0.9529], ["La", 0.2727, 0.244, 0.9499], ["La", 0.2571, 0.9845, 0.4832]]}, "structure_after_r2scan": {"lattice_angstrom": [[10.88, 0.0, 0.0], [0.0, 10.88, 0.0], [0.0, 0.0, 32.334]], "sites_fractional": [["Si", 0.9872, 0.9789, 0.4209], ["Si", 0.2714, 0.2622, 0.4231], ["Si", 0.0177, 0.5235, 0.4233], ["Si", 0.2282, 0.7274, 0.4215], ["Si", 0.5204, 0.021, 0.4187], ["Si", 0.7286, 0.2266, 0.4207], ["Si", 0.4714, 0.4741, 0.4175], ["Si", 0.7722, 0.7686, 0.4201], ["Si", 0.1245, 0.3737, 0.3828], ["Si", 0.3765, 0.1269, 0.3778], ["Si", 0.1272, 0.8724, 0.3788], ["Si", 0.3689, 0.6223, 0.3783], ["Si", 0.6229, 0.3711, 0.3787], ["Si", 0.8779, 0.1244, 0.3802], ["Si", 0.6256, 0.8732, 0.3792], ["Si", 0.8771, 0.6241, 0.3792], ["Si", 0.0011, 0.2513, 0.3381], ["Si", 0.2507, 0.9998, 0.3369], ["Si", 0.9999, 0.7495, 0.3362], ["Si", 0.2453, 0.4963, 0.3367], ["Si", 0.4998, 0.2501, 0.3353], ["Si", 0.751, 0.9998, 0.3368], ["Si", 0.4987, 0.7484, 0.3373], ["Si", 0.7495, 0.4993, 0.3375], ["Si", 0.125, 0.125, 0.2944], ["Si", 0.375, 0.375, 0.2944], ["Si", 0.125, 0.625, 0.2944], ["Si", 0.375, 0.875, 0.2944], ["Si", 0.625, 0.125, 0.2944], ["Si", 0.875, 0.375, 0.2944], ["Si", 0.625, 0.625, 0.2944], ["Si", 0.875, 0.875, 0.2944], ["Si", 0.0, 0.0, 0.2524], ["Si", 0.25, 0.25, 0.2524], ["Si", 0.0, 0.5, 0.2524], ["Si", 0.25, 0.75, 0.2524], ["Si", 0.5, 0.0, 0.2524], ["Si", 0.75, 0.25, 0.2524], ["Si", 0.5, 0.5, 0.2524], ["Si", 0.75, 0.75, 0.2524], ["Si", 0.125, 0.375, 0.2103], ["Si", 0.375, 0.125, 0.2103], ["Si", 0.125, 0.875, 0.2103], ["Si", 0.375, 0.625, 0.2103], ["Si", 0.625, 0.375, 0.2103], ["Si", 0.875, 0.125, 0.2103], ["Si", 0.625, 0.875, 0.2103], ["Si", 0.875, 0.625, 0.2103], ["Si", 0.0, 0.25, 0.1682], ["Si", 0.25, 0.0, 0.1682], ["Si", 0.0, 0.75, 0.1682], ["Si", 0.25, 0.5, 0.1682], ["Si", 0.5, 0.25, 0.1682], ["Si", 0.75, 0.0, 0.1682], ["Si", 0.5, 0.75, 0.1682], ["Si", 0.75, 0.5, 0.1682], ["Si", 0.125, 0.125, 0.1262], ["Si", 0.375, 0.375, 0.1262], ["Si", 0.125, 0.625, 0.1262], ["Si", 0.375, 0.875, 0.1262], ["Si", 0.625, 0.125, 0.1262], ["Si", 0.875, 0.375, 0.1262], ["Si", 0.625, 0.625, 0.1262], ["Si", 0.875, 0.875, 0.1262], ["Si", 0.9999, 0.0003, 0.0831], ["Si", 0.2484, 0.2516, 0.0823], ["Si", 0.0013, 0.499, 0.0838], ["Si", 0.2506, 0.7492, 0.0846], ["Si", 0.4996, 0.0002, 0.0843], ["Si", 0.7516, 0.2502, 0.0853], ["Si", 0.4992, 0.5015, 0.0833], ["Si", 0.7506, 0.7495, 0.0828], ["Si", 0.1242, 0.3781, 0.0383], ["Si", 0.376, 0.1251, 0.0409], ["Si", 0.1217, 0.868, 0.0422], ["Si", 0.3774, 0.6307, 0.0406], ["Si", 0.6317, 0.3782, 0.0436], ["Si", 0.8759, 0.1299, 0.0417], ["Si", 0.6244, 0.8775, 0.0413], ["Si", 0.8777, 0.6226, 0.0413], ["Si", 0.9716, 0.2741, 0.9967], ["Si", 0.264, 0.9747, 0.0022], ["Si", 0.017, 0.7262, 0.9977], ["Si", 0.234, 0.5296, 0.9984], ["Si", 0.5296, 0.2358, 0.0028], ["Si", 0.7324, 0.0226, 0.0013], ["Si", 0.4811, 0.7767, 0.9979], ["Si", 0.7688, 0.4837, 0.9992], ["O", 0.6277, 0.1191, 0.4346], ["O", 0.1116, 0.4096, 0.5515], ["O", 0.747, 0.4068, 0.642], ["La", 0.9756, 0.2847, 0.5039], ["O", 0.6366, 0.93, 0.8836], ["O", 0.178, 0.5942, 0.7295], ["Ta", 0.5561, 0.9325, 0.5766], ["La", 0.1696, 0.5825, 0.893], ["O", 0.1997, 0.0242, 0.9602], ["La", 0.8199, 0.9446, 0.5081], ["Ta", 0.1011, 0.1071, 0.6268], ["O", 0.7883, 0.9694, 0.9591], ["La", 0.7408, 0.763, 0.921], ["La", 0.6089, 0.3799, 0.5071], ["O", 0.1206, 0.322, 0.8124], ["O", 0.6739, 0.6188, 0.8734], ["O", 0.359, 0.4645, 0.7659], ["La", 0.9734, 0.2962, 0.8754], ["Ta", 0.2353, 0.5028, 0.5764], ["La", 0.4916, 0.9702, 0.7849], ["O", 0.3787, 0.3645, 0.4351], ["O", 0.39, 0.6516, 0.8797], ["O", 0.8251, 0.6178, 0.5974], ["La", 0.6083, 0.3095, 0.8023], ["O", 0.1608, 0.8123, 0.8895], ["La", 0.4479, 0.622, 0.8066], ["O", 0.1714, 0.1212, 0.6788], ["O", 0.6318, 0.1619, 0.6497], ["O", 0.7315, 0.725, 0.4659], ["O", 0.3856, 0.1089, 0.9014], ["O", 0.5354, 0.5739, 0.6783], ["La", 0.0889, 0.9081, 0.8271], ["O", 0.2202, 0.5711, 0.8215], ["La", 0.2237, 0.8365, 0.7241], ["O", 0.0452, 0.7868, 0.7686], ["O", 0.837, 0.659, 0.7509], ["O", 0.5452, 0.3431, 0.8702], ["O", 0.3599, 0.0073, 0.7209], ["O", 0.5495, 0.1044, 0.563], ["O", 0.7214, 0.957, 0.597], ["O", 0.8184, 0.1185, 0.8825], ["O", 0.6363, 0.5726, 0.5322], ["O", 0.2943, 0.4822, 0.9553], ["O", 0.122, 0.6278, 0.4346], ["O", 0.6968, 0.8771, 0.7995], ["Ta", 0.1783, 0.4589, 0.7795], ["La", 0.8304, 0.8801, 0.7412], ["La", 0.3599, 0.8737, 0.8992], ["O", 0.8677, 0.3772, 0.9831], ["O", 0.6277, 0.1273, 0.9861], ["O", 0.0223, 0.2168, 0.9534], ["Ta", 0.7665, 0.9874, 0.8427], ["O", 0.3487, 0.5982, 0.5479], ["La", 0.526, 0.8233, 0.6767], ["O", 0.6271, 0.1063, 0.8273], ["O", 0.4198, 0.7756, 0.7576], ["O", 0.8929, 0.0333, 0.7989], ["O", 0.6301, 0.0112, 0.7255], ["O", 0.4369, 0.9723, 0.624], ["O", 0.4527, 0.9682, 0.4592], ["O", 0.32, 0.4182, 0.6185], ["La", 0.9945, 0.9892, 0.9272], ["La", 0.8467, 0.6122, 0.5215], ["O", 0.1435, 0.6166, 0.605], ["O", 0.3891, 0.264, 0.6908], ["La", 0.8766, 0.8111, 0.6219], ["O", 0.9749, 0.5112, 0.8748], ["O", 0.5603, 0.348, 0.5746], ["O", 0.6325, 0.5155, 0.7827], ["O", 0.5317, 0.7637, 0.6039], ["La", 0.5964, 0.1528, 0.9041], ["O", 0.38, 0.8905, 0.5442], ["Ta", 0.7032, 0.1461, 0.7008], ["O", 0.7735, 0.2845, 0.4644], ["Ta", 0.9992, 0.6349, 0.7267], ["O", 0.126, 0.6277, 0.9821], ["O", 0.9113, 0.8015, 0.5444], ["O", 0.2235, 0.1452, 0.5898], ["Ta", 0.2917, 0.1699, 0.7292], ["O", 0.6213, 0.8673, 0.5259], ["O", 0.7027, 0.2891, 0.7326], ["La", 0.3419, 0.491, 0.6913], ["O", 0.7356, 0.7932, 0.6799], ["O", 0.4862, 0.2961, 0.9591], ["O", 0.225, 0.1987, 0.4656], ["O", 0.9672, 0.2145, 0.6196], ["O", 0.5235, 0.5317, 0.4602], ["La", 0.8256, 0.5581, 0.8229], ["O", 0.3709, 0.8775, 0.9849], ["La", 0.278, 0.8138, 0.6019], ["La", 0.9806, 0.2174, 0.7641], ["O", 0.7055, 0.5478, 0.9599], ["O", 0.1977, 0.3346, 0.8911], ["O", 0.0058, 0.772, 0.6898], ["O", 0.0759, 0.939, 0.6172], ["O", 0.1575, 0.092, 0.7679], ["O", 0.399, 0.1879, 0.777], ["O", 0.318, 0.7501, 0.6679], ["O", 0.8326, 0.3866, 0.5472], ["La", 0.6093, 0.5442, 0.6043], ["O", 0.8652, 0.0943, 0.704], ["O", 0.8711, 0.1284, 0.5352], ["O", 0.1789, 0.3227, 0.7339], ["O", 0.8843, 0.8736, 0.8691], ["O", 0.9541, 0.7794, 0.9565], ["O", 0.0903, 0.0906, 0.8688], ["La", 0.5235, 0.5149, 0.9164], ["O", 0.036, 0.0154, 0.4668], ["O", 0.8342, 0.3382, 0.8172], ["O", 0.9375, 0.5211, 0.6879], ["O", 0.8731, 0.8805, 0.4318], ["O", 0.2835, 0.7835, 0.464], ["O", 0.3194, 0.948, 0.8315], ["La", 0.4252, 0.2009, 0.6169], ["La", 0.7149, 0.5119, 0.7102], ["La", 0.2728, 0.1757, 0.8408], ["O", 0.9592, 0.4822, 0.4673], ["La", 0.4907, 0.7222, 0.4986], ["O", 0.0058, 0.5006, 0.772], ["La", 0.7471, 0.2026, 0.5879], ["La", 0.9379, 0.4476, 0.6183], ["O", 0.5304, 0.7382, 0.9525], ["La", 0.2642, 0.2444, 0.9467], ["La", 0.2657, 0.9915, 0.4892]]}, "definitions": "The barrier for holes is the channel's valence edge less the insulator's, and that for electrons is the insulator's conduction edge less the channel's. By our own rule, the glass's valence edge passes over one filled level for every 20 anions, which in oxides usually puts it 0.2 to 0.7 eV under the highest, and with nitrogen can put it further. Its conduction edge passes over up to as many empty levels that are spread over fewer than ten atoms.", "run_times": ["r²SCAN and HSE06 on the channel's crystal in our DFT code (8 atoms): 26 s on 16 vCPUs (Intel Xeon).", "melt, quench and vibrations of the glass with PET-MAD, 6 runs (92 atoms): 777 to 932 s each on 4 vCPUs (Intel Xeon).", "r²SCAN relaxation of the glass in our DFT code, 6 runs (92 atoms): 192 to 1,017 s each on 16 vCPUs (AMD EPYC, Intel Xeon).", "levels of the glass in our DFT code, once with HSE06 and twice with dielectric-dependent PBE0, 6 runs (92 atoms): 218 to 322 s each on 16 vCPUs (AMD EPYC).", "melt and quench of the insulator on the channel with PET-MAD, 10 runs (212 atoms): 1,022 to 1,381 s each on 16 vCPUs (AMD EPYC).", "r²SCAN relaxation of the stack in our DFT code, 10 runs (212 atoms): 130 to 277 s each on 16 vCPUs (AMD EPYC, Intel Xeon)."]}